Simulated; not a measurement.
{"property": "migration barrier, by several methods", "host": "ZnTe", "host_structure": "zinc-blende", "defect": "interstitial Sb", "charge": -1, "unpaired_electrons": 0, "definition": "The highest point of the lowest path that was found on which the guest can travel without end in at least one direction, counted from the defect's lowest form (a form is a relaxed local minimum), at a fixed charge and spin. As for diffusion in equilibrium, the path needn't pass through that form, though a guest that starts there has to get out of it first. The guest may take a host atom's site while that atom stays beside it (within 3.3 Å for the lowest form, unless the path has a lower one, and about 4.7 Å on the way, or 0.3 Å more in the larger cell). It leaves out the energy to form the defect, and any trapping at others. That path is r²SCAN's, for travel in all three dimensions. A rough first look in r²SCAN tried the charges +3, +1, 0 and −1. This one was taken as the lowest of those over part of the gap. It needn't be the stable one at a given Fermi level.", "in_every_method": "The structures are r²SCAN's, in fixed supercells on the host's r²SCAN lattice, and the other methods' values are at those. A method shares the doubts of those that it builds on. There is no zero-point, thermal or spin–orbit term, and the two functionals have no added dispersion term. The values are for supercells with no spin polarisation, and a state with opposite moments on two parts of the defect can be lower. A charged cell has a uniform background, and no correction, which would nearly cancel in a barrier.", "check_against_measurements": "Only the two functionals were set against measurements of anything like this defect. The search can miss a lower form or path, which no later method would mend, and a measured barrier can include trapping or be along a harder direction.", "methods": [{"method": "r²SCAN", "program": "dft", "how": "Plane-wave PAW DFT, on the host's r²SCAN lattice, with the supercell fixed and all atoms free. Forms were relaxed from many starts and joined by climbing-image elastic bands, in r²SCAN at 420 eV, in 64 sites with 2×2×2 k-points. The search then went on from its low forms and hops in 128 sites with one mean-value k-point. In all it took 110 relaxations and 107 bands in r²SCAN. r²SCAN's barrier is from single points on the deciding structures, at 520 eV with 2×2×2 k-points. Those runs were made earlier, and aren't among the times below.", "known_error": "It missed 10 loosely measured barriers of interstitials, most in nitrides, by 0.43 eV on average (at worst 1.15 too low).", "doubts": ["Some of these results are doubtful; see the notes after them."], "barrier_eV": 0.55, "notes_on_the_results": {"doubts": ["The final single points moved r²SCAN's barrier by +0.14 eV, so it depends on the k-points, or on which electronic state a run finds."]}}, {"method": "HSE06", "program": "dft", "how": "r²SCAN's value, plus the change from r²SCAN to HSE06 in self-consistent single points, in 64 sites at 520 eV with 2×2×2 k-points.", "known_error": "With its own structures it did about as well as r²SCAN on those.", "barrier_eV": 0.52}, {"method": "RPA+ on r²SCAN's orbitals", "program": "dft", "how": "r²SCAN's value, plus the change from r²SCAN to exact exchange with random-phase correlation and a local short-range correction, evaluated once on r²SCAN's orbitals. That is for the whole cell of 64 sites at 500 eV, without the cores' correlation, at the one k-point (½, ½, 0).", "known_error": "It wasn't checked on this sort of defect, and was no nearer than r²SCAN to other guests' measured barriers. Another k-point moved its change by up to 0.24 eV in a test with a small gap, and by 0.03 or less in four others.", "barrier_eV": 0.49, "each_run_with_its_scf": ["114.1 minutes on 32 vCPUs, with 30 GiB", "59.4 minutes on 32 vCPUs, with 30 GiB"]}, {"method": "RPA+ on HSE06's orbitals", "program": "dft", "how": "HSE06's value, plus the change from HSE06 to exact exchange with random-phase correlation and a local short-range correction, evaluated once on HSE06's orbitals. That is for the whole cell of 64 sites at 500 eV, without the cores' correlation, at the one k-point (½, ½, 0).", "known_error": "It wasn't checked on this sort of defect, and was no nearer than r²SCAN to other guests' measured barriers. Other k-points moved its change by up to 0.05 eV in five hops in Si and Ge.", "barrier_eV": 0.49, "each_run_with_its_scf": ["76.2 minutes on 32 vCPUs, with 39 GiB", "53.9 minutes on 32 vCPUs, with 39 GiB"]}, {"method": "CCSD(T) embedded in RPA+", "program": "dft", "how": "The value in RPA+ on HSE06's orbitals, plus the change when coupled cluster with singles, doubles and perturbative triples replaces it for a region around the defect, in the same cell and at the same k-point. It keeps about 8 to 11 virtual natural orbitals for each occupied one, with an MP2 correction for more. The rest of the crystal stays in RPA+.", "known_error": "It wasn't checked on this sort of defect, and was no nearer than r²SCAN to other guests' measured barriers. A larger region or more virtual orbitals moved it by up to 0.03 eV in five simple closed-shell hops.", "why_null": "It wasn't run, since a region of whole shells, with all the nearest neighbours of the atoms that change, would have over about 48 occupied orbitals, the limit that was set for these machines' memory.", "barrier_eV": null}], "structures": {"about": "r²SCAN's places in the smaller cell, in Å, of the atoms near the change, at the minimum and then at the saddle, where like atoms are paired by nearness. The saddle needn't lie beside the minimum, so the arrows needn't show a single hop, and an atom's periodic image may be nearer to the guest than the place that is shown.", "unit_cell_ang": [[6.114, 0.0, 0.0], [0.0, 6.114, 0.0], [0.0, 0.0, 6.114]], "supercell_ang": [[0.0, 0.0, 12.228], [12.228, 0.0, 0.0], [0.0, 12.228, 0.0]], "atoms": ["Sb 0.00 0.00 0.00 → -0.33 -1.36 -1.32", "Zn 1.82 1.34 1.30 → 1.65 1.83 1.83", "Te -0.36 2.45 2.06 → -0.38 0.84 0.62", "Te -0.49 3.87 4.37 → -0.02 3.22 3.34", "Te -0.05 -2.92 -2.87 → -0.32 -3.57 -3.28", "Zn 1.53 -1.43 -1.42 → 2.12 -1.39 -1.35", "Zn 1.74 4.91 5.03 → 1.53 4.73 4.77", "Zn 1.57 -4.34 -4.31 → 1.66 -4.62 -4.55", "Zn -1.47 -1.30 1.66 → -1.34 -1.55 1.30", "Zn -1.53 1.59 -1.35 → -1.73 1.86 -1.38", "Te 3.14 3.24 0.12 → 3.08 3.22 0.15", "Te 3.08 0.11 3.24 → 3.04 0.13 3.25", "Zn -1.58 -4.41 -1.32 → -1.71 -4.63 -1.34", "Zn -1.58 -1.43 -4.41 → -1.30 -1.20 -3.96", "Zn -1.70 1.63 5.08 → -1.59 1.57 4.74", "Zn -1.65 4.68 1.40 → -1.54 4.72 1.77"]}, "run_times": ["r²SCAN single point, in the DFT code, 2 runs (65 atoms): 33 s each on 16 vCPUs (AMD EPYC).", "HSE06 single point, in the DFT code, 2 runs (65 atoms): 257 s each on 16 vCPUs (AMD EPYC).", "RPA+ single point on r²SCAN's orbitals, in the DFT code, 2 runs (65 atoms): 3,567 to 6,851 s each on 32 vCPUs (Intel Xeon).", "RPA+ single point on HSE06's orbitals, in the DFT code, 2 runs (65 atoms): 3,237 to 4,573 s each on 32 vCPUs (AMD EPYC)."]}